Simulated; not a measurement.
{"material": "amorphous Co₆₆P₂₄B₁₀", "nominal_atomic_percent": {"B": 10.0, "Co": 66.0, "P": 24.0}, "how_its_cells_were_made": "The learned potential PET-OMat-S 1.0 cooled 4 melts of about 100 atoms (starting temperature 2500 to 2600 K) at 69 to 72 K/ps, with its pressure corrected to DFT's, to 45% of their starting temperature, and then to 300 K in a few ps. VASP, in r²SCAN at one k-point, with collinear spin from a ferromagnetic start, then relaxed each glass's atoms and volume at 0 K. So fast a quench leaves more disorder than a real glass has, and the composition may really crystallise or unmix.", "cell": "Number 4 of 4. One cell's values scatter about the glass's.", "atoms_in_the_cell": {"B": 10, "Co": 66, "P": 24}, "structure": {"method": "A learned potential's quench, relaxed in r²SCAN by VASP.", "cubic_cell_side_angstrom": 10.11, "positions_angstrom": {"B": [[5.38, 8.97, 0.3], [0.83, 5.98, 7.88], [8.61, 5.27, 9.88], [7.46, 6.8, 9.2], [0.74, 9.8, 7.53], [4.78, 2.22, 2.53], [8.42, 1.83, 7.16], [2.63, 3.68, 0.32], [5.39, 2.5, 5.89], [4.44, 5.05, 7.86]], "Co": [[5.79, 0.73, 9.45], [6.58, 4.98, 8.7], [3.32, 2.45, 5.35], [2.48, 5.59, 0.97], [7.35, 7.78, 7.26], [2.98, 5.39, 6.21], [1.31, 2.04, 1.33], [3.99, 2.2, 0.6], [1.93, 9.7, 9.16], [4.38, 4.64, 9.82], [2.34, 7.62, 7.32], [5.98, 5.76, 3.54], [3.35, 8.3, 0.78], [0.4, 4.37, 9.9], [5.88, 9.07, 5.63], [5.26, 3.39, 4.07], [4.33, 8.92, 8.65], [4.98, 0.21, 1.79], [1.7, 5.3, 3.82], [3.08, 1.31, 3.01], [0.32, 4.12, 7.15], [8.57, 9.08, 2.04], [0.22, 1.62, 7.78], [6.76, 9.82, 3.47], [7.22, 8.8, 9.61], [8.68, 5.52, 4.16], [5.61, 3.86, 1.61], [5.52, 4.69, 6.17], [9.57, 2.04, 5.46], [8.63, 3.41, 8.54], [2.36, 8.97, 3.41], [8.34, 0.89, 9.15], [9.05, 7.32, 0.2], [0.42, 0.38, 3.27], [8.04, 3.51, 0.73], [5.48, 7.03, 9.76], [5.03, 0.98, 4.35], [7.46, 3.49, 5.01], [8.89, 5.88, 8.03], [4.8, 6.89, 7.29], [3.26, 3.71, 2.5], [6.0, 7.92, 1.97], [6.59, 2.67, 7.56], [9.06, 1.29, 1.52], [8.91, 9.93, 6.9], [2.09, 2.33, 9.09], [4.97, 0.82, 7.01], [10.1, 7.68, 3.6], [7.16, 5.81, 1.04], [0.83, 9.24, 1.24], [8.84, 9.58, 4.63], [1.36, 2.72, 3.83], [10.05, 7.97, 7.87], [7.55, 7.65, 4.36], [9.25, 3.28, 3.12], [2.37, 4.84, 8.52], [3.63, 6.84, 2.87], [7.16, 1.13, 5.65], [0.43, 6.22, 5.9], [6.83, 2.01, 2.61], [0.89, 9.09, 5.6], [9.91, 5.7, 1.82], [1.25, 7.05, 9.67], [2.37, 0.65, 6.93], [3.93, 7.63, 5.12], [4.12, 3.13, 7.62]], "P": [[9.67, 9.31, 9.56], [5.98, 3.01, 9.73], [3.83, 9.15, 6.54], [7.34, 4.21, 2.81], [3.73, 1.0, 8.82], [9.96, 2.23, 9.86], [2.72, 0.29, 1.13], [7.11, 0.38, 1.03], [1.12, 4.05, 2.03], [4.67, 8.87, 3.49], [4.88, 5.91, 1.43], [3.42, 6.73, 9.12], [1.52, 7.27, 1.99], [6.0, 6.8, 5.52], [8.48, 1.35, 3.75], [3.88, 5.01, 4.24], [1.96, 0.78, 4.78], [8.2, 7.01, 2.42], [6.83, 9.93, 7.65], [1.9, 7.26, 4.8], [0.14, 4.17, 5.0], [7.72, 4.52, 6.87], [2.03, 2.95, 7.01], [9.06, 7.74, 5.89]]}}, "density": {"method": "The volume that VASP's r²SCAN gave after the learned potential's quench.", "known_error": "Against 31 measured amorphous metals it was 3% high on average, and its root-mean-square error in a change was 9%.", "g_per_cm3": 7.62}}